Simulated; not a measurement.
{"formula": "KBiIF3", "space_group": "C2/m", "property": "refractive index and optical absorption", "method": {"name": "r²SCAN by independent particles, moved to HSE06's gap, without excitons, local fields, phonons or spin–orbit coupling", "program": "dft", "known_error": "In our tests on 54 crystals with direct gaps over 1.2 eV, it missed the refractive index measured below the gap by 3% on average, while Abbe numbers were about a quarter too high, and absorption near the edge was often only half the measured."}, "notes": ["If p, d or f levels of Bi and I form a band edge, spin–orbit coupling mixes them, which can brighten a weak or forbidden transition, though not one that parity forbids, and can shrink the spread between polarisations.", "The onsets share the error of HSE06's gap. In our tests on 56 compounds of Tl, Pb or Bi, HSE06 without spin–orbit coupling missed the measured gap by 0.5 eV on average, and was usually too wide.", "Coordinates of k are in the reciprocal axes of the conventional cell.", "The remaining notes are on the crystal's structure and ground state.", "Without spin–orbit coupling, the gap in r²SCAN of a compound of Pb, Bi or Po can be far wider than the real one, as it is in PbTe and Bi₂Te₃.", "With spin–orbit coupling a gap in r²SCAN is usually too narrow, so it needn't be nearer the real one than the gap without."], "caution": "Some of these results are doubtful; see the notes after them.", "values": {"refractive_index_at_long_wavelengths": 1.93, "electronic_permittivity": 3.72, "refractive_index_at_589_nm": 2.0, "refractive_index_at_589_nm_by_polarisation": {"nearly perpendicular to the ab plane": 1.93, "at 7° from a": 2.0, "along b": 2.07}, "birefringence_at_long_wavelengths": 0.103, "birefringence_at_589_nm": 0.136, "abbe_number": 17, "onset_of_direct_absorption_at_1_per_μm_eV": 4.04, "onset_above_band_gap_eV": 0.13, "onset_of_direct_absorption_at_10_per_μm_eV": 4.31, "direct_absorption_at_589_nm_per_μm": 0, "efficiency_of_an_ideal_solar_cell_0.5_μm_thick_by_direct_absorption_percent": 0.0}, "structure": {"cell": {"a": 14.878, "b": 4.213, "c": 9.54, "beta": 114.3}, "sites": [["K", "4i", 0.1672, 0, 0.1127], ["Bi", "4i", 0.4822, 0, 0.2778], ["I", "4i", 0.1486, 0, 0.5723], ["F", "4i", 0.0263, 0, 0.8173], ["F", "4i", 0.3468, 0, 0.0814], ["F", "4i", 0.4201, 0, 0.8287]], "relaxed_in": "r²SCAN", "starting_structure": "a calculated one from the Alexandria database"}, "ground_state": {"method": "r²SCAN", "program": "dft", "energy_above_hull_meV_per_atom": 23, "magnetic_order": "none"}, "notes_on_the_results": {"notes": ["Every transition is moved up by 0.47 eV, which makes the least direct gap 4.02 eV, as in HSE06. The band gap in HSE06 is 3.92 eV, and without phonons nothing is absorbed between the two.", "The transition across r²SCAN's least direct gap, at the zone-boundary point k = (1, 0, 0), is forbidden or nearly so: its Kane energy 2|p|²/m is under 0.01 eV. The first transition at that point whose mean Kane energy is 1 eV or more lies 0.11 eV higher.", "Some polarisation reaches 1 per μm at 4.02 eV, and at 4.61 eV all of them do, a spread of 0.58 eV. The first polarisation lies along a and the last nearly perpendicular to the ab plane, 84° apart.", "Up to 11 eV, the mean ε₂, smoothed by 0.1 eV, has peaks of 4.3 at 4.7 eV, 6.9 at 6.0 eV, 2.5 at 7.1 eV and 4.2 at 9.1 eV.", "Spin–orbit coupling, which is left out, narrows the least direct gap by 0.89 eV, and may move the onsets by as much. A solar cell's efficiency could be far from this one."]}, "run_times": {"this_property": ["HSE06 single point with band energies (12 atoms, 24 k-points, bands at 11 k-points): 21 s on 16 vCPUs (Intel Xeon).", "r²SCAN single point with independent-particle optics (12 atoms, 60 k-points, 114 bands, k·p interpolation between the k-points): 65 s on 4 vCPUs (Intel Xeon).", "r²SCAN single point with independent-particle optics (12 atoms, 60 k-points, 1 k-point for the optics, 27 empty bands): 25 s on 4 vCPUs (Intel Xeon).", "Together these used 12 vCPU-minutes."]}}